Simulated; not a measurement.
{"formula": "Mn3Al5", "space_group": "Cmmm", "property": "magnetocrystalline anisotropy and orbital moments", "method": {"name": "r²SCAN with spin–orbit coupling, in the projected form, by second variation, summed by tetrahedra", "program": "dft", "known_error": "On 20 ferromagnetic metals in our tests, given their measured structures and orders, it had the measured easy direction for 16 and the anisotropy constant within a factor of two for 10, but another order can reverse its sign. r²SCAN has no unique form for spins that can tilt. On 60 random magnets with small cells, in the DFT code but with smearing, older PAW data and coarser k-meshes, the spin–orbit part in its multicollinear form, which we trust less, differed from the projected form's by a median of 21%, and had the other sign for 6. In the projected form, second variation came within 10% of self-consistent runs for 56 of the 58 of those that had both."}, "notes": ["The anisotropy is for 0 K, and includes the dipolar energy. We haven't tested the orbital moments against measurements.", "The remaining notes are on the crystal's structure and ground state.", "r²SCAN can give a metal moments that are too large, or that the real one lacks, and can choose the wrong order.", "r²SCAN's large moments on Mn made several metals' volumes over 5% too large in our tests."], "caution": "The crystal's structure or ground state is in some doubt; see the notes after the results.", "values": {"anisotropy_constant_MJ_per_m3": 0.031, "anisotropy_energy_meV_per_magnetic_atom": 0.0073, "easy_axis": "a", "hard_axis": "b", "direction_is_clear_of_the_k_point_error": true, "orbital_moments_μB": {"spins along a": {"Mn1": 0.019, "Mn2": 0.018}, "spins along c": {"Mn1": 0.014, "Mn2": 0.016}}}, "structure": {"cell": {"a": 7.626, "b": 7.74, "c": 3.835}, "sites": [["Mn", "2a", 0, 0, 0], ["Mn", "4j", 0, 0.2614, 0.5], ["Al", "2b", 0.5, 0, 0], ["Al", "4e", 0.25, 0.25, 0], ["Al", "4h", 0.2326, 0, 0.5]], "relaxed_in": "r²SCAN", "starting_structure": "a calculated one from the Alexandria database"}, "ground_state": {"method": "r²SCAN", "program": "dft", "energy_above_hull_meV_per_atom": 8, "magnetic_order": "antiferromagnetic"}, "notes_on_the_results": {"notes": ["In the calculated order, spins are parallel out to 3.69 Å, and opposed in all of the Mn2–Mn2 pairs at 3.82 Å and in none of the Mn1–Mn1 pairs at 3.84 Å. An element's sites are numbered as they come in the structure. The real crystal's pattern can be another.", "Spin–orbit coupling is added to the collinear state by second variation. In r²SCAN the spin moments within atomic spheres are Mn1 ±3.15, Mn2 ±3.05, Al1 ±0.06 μB.", "The easiest direction is a. Spins along c cost 0.0073 meV per magnetic atom more, and along b, the hardest, 0.0191. The barrier between the first two is K = 0.0310 MJ/m³, to within about 0.0052 from the k-points and how they are summed.", "In meV per magnetic atom, the energy along c less that along a is made of +0.118 from spin–orbit coupling in second variation with smearing, +0.001 from removing the smearing and −0.111 from the dipolar fields between the atoms (without a sample's shape). Half the change in each element's spin–orbit energy is Mn +0.117, Al +0.000. That splits what two elements cause together equally between them, and would add up to the first part if second order were exact.", "Orbital moments are means over a site's atoms, projected on orthogonalised (Löwdin) atomic orbitals, in second variation, and positive where parallel to the atom's spin.", "The dipolar part is summed over the spin density of the run without spin–orbit coupling. It leaves out each atom's field on itself, taking an atom to be all the points that lie nearest to it. With touching spheres as the atoms, it would be −0.110 meV per magnetic atom, in place of −0.111.", "In its projected form, r²SCAN sees the spin density only along the direction that is being tested, so a tilt of the spins away from that direction has no exchange field.", "The finest k-mesh has 2,000 points. The directions' energies are summed on it by tetrahedra, which have no smearing but converge more slowly with the k-mesh. The density, the spin and orbital moments and the elements' shares have a Gaussian smearing of 0.1 eV. The PAW data and the cutoff, of 528 eV, are the defaults of the DFT code.", "The remaining notes are on the crystal's structure and ground state.", "The crystal lies 8 meV per atom above another structure of this formula, one from Alexandria in space group I4/mmm."]}, "run_times": {"this_property": ["r²SCAN single point (16 atoms, 250 k-points, spin-polarised): 28 s on 4 vCPUs (Intel Xeon).", "NumPy and SciPy, dipolar sum over the spin density: 10 s on 4 vCPUs (Intel Xeon).", "r²SCAN single point with force-theorem magnetic anisotropy, continued from the converged state (16 atoms, 250 k-points, 2,000-point k-mesh for the non-self-consistent bands, spin-polarised): 7.2 min on 4 vCPUs (Intel Xeon).", "Together these used 31 vCPU-minutes."]}}